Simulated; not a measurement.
{"formula": "MgAg14Sn", "space_group": "P4/mmm", "property": "relaxed structure and formation energy", "method": {"name": "r²SCAN", "program": "dft", "known_error": "On alloys and other crystals with few anions or none in our tests, it missed measured formation enthalpies by 0.05 eV per atom and volumes by 1.5% on average. Its competing phases and elements may have used any of our builds. Put on one zero, their energies agreed within 0.13 meV per atom in nine of ten, but about one magnetic run in fifty ended in another state."}, "notes": ["A learned potential took the relaxation's first steps, and DFT finished it. No distortion of lower symmetry was looked for, except any that an order of spins or orbitals brings, so the crystal may be unstable against one.", "The values with spin–orbit coupling rest on a further run, with no atom moved. All the others leave it out.", "The hull is built from a list of measured and predicted phases of these elements, in the same method. Most of those were relaxed by a learned potential and then loosely by DFT, which in a few left the potential's cell as it was.", "In our tests the cohesive energies of 22 transition metals missed by 0.4 eV per atom on average, and a compound carries its elements' errors in proportion.", "The states at the Fermi level are averaged over about 0.1 eV.", "A label such as Ag1 counts that element's sites, in the structure's order.", "The formation energy is relative to hcp Mg, fcc Ag and grey Sn.", "Our list of phases has no other structure of this formula, so none was compared.", "r²SCAN puts grey tin, the reference for Sn, about 0.1 eV per atom too far below white tin, the metal (against the real difference in Mehl et al., arXiv:2010.07168). So a metal's formation energy can be about 0.1 eV too high for each Sn atom, as our fit to measured intermetallics also finds, with a wide scatter. That changes its energy above the hull only where elemental Sn is a competing phase."], "structure": {"cell": {"a": 5.847, "c": 8.281}, "sites": [["Mg", "1a", 0, 0, 0], ["Ag", "1b", 0, 0, 0.5], ["Ag", "1d", 0.5, 0.5, 0.5], ["Ag", "2e", 0, 0.5, 0.5], ["Ag", "2f", 0, 0.5, 0], ["Ag", "8r", 0.2472, 0.2472, 0.2535], ["Sn", "1c", 0.5, 0.5, 0]], "relaxed_in": "r²SCAN", "before_relaxation": {"source": "a calculated one from the Alexandria database", "space_group": "P4/mmm", "cell": {"a": 5.951, "c": 8.239}, "sites": [["Mg", "1a", 0, 0, 0], ["Ag", "1b", 0, 0, 0.5], ["Ag", "1d", 0.5, 0.5, 0.5], ["Ag", "2e", 0, 0.5, 0.5], ["Ag", "2f", 0, 0.5, 0], ["Ag", "8r", 0.247, 0.247, 0.2536], ["Sn", "1c", 0.5, 0.5, 0]]}}, "values": {"formation_energy_eV_per_atom": -0.02, "energy_above_hull_meV_per_atom": 13, "cohesive_energy_eV_per_atom": 2.84, "band_gap_eV": 0.0, "states_at_fermi_level_per_eV_per_atom": 0.23, "unenhanced_sommerfeld_coefficient_mJ_per_K2_per_mol_of_atoms": 0.55, "density_g_per_cm3": 9.7, "volume_Å3_per_atom": 17.69, "magnetic_order": "none", "formation_energy_with_spin_orbit_eV_per_atom": -0.019, "band_gap_with_spin_orbit_eV": 0.0, "states_at_fermi_level_with_spin_orbit_per_eV_per_atom": 0.24, "dimensions_of_bonding": 3, "is_polar": false, "nearest_neighbours_Å": {"Ag–Ag": 2.89, "Ag–Sn": 2.92, "Mg–Ag": 2.92}, "neighbours": {"Mg": "12 Ag (4 at 2.92 and 8 at 2.93 Å) [cuboctahedron]", "Ag1, Ag2 and Ag3": "12 Ag at 2.89 to 2.92 Å [cuboctahedron]", "Ag4": "2 Mg at 2.92 Å, 2 Sn at 2.92 Å and 8 Ag at 2.95 Å [cuboctahedron]", "Ag5": "10 Ag at 2.89 to 2.96 Å, 1 Mg at 2.93 Å and 1 Sn at 2.96 Å [cuboctahedron]", "Sn": "12 Ag (4 at 2.92 and 8 at 2.96 Å) [cuboctahedron]"}, "lowest_mixture_of_other_formulas": [{"formula": "Ag", "share_of_atoms": 0.604}, {"formula": "Mg3Ag13", "space_group": "P4mm", "share_of_atoms": 0.333, "formation_energy_eV_per_atom": -0.098, "structure_is_by_analogy": true}, {"formula": "Sn", "share_of_atoms": 0.062}], "energy_above_that_mixture_meV_per_atom": 13}, "notes_on_the_results": {"notes": ["The relaxed crystal is itself among the listed phases, one from Alexandria.", "No lower state came from starting with parallel spins."]}, "run_times": {"relaxation_and_ground_state": ["The learned potential PET-MAD, first guess at the structure, which DFT may not use (16 atoms): 10 s on 4 vCPUs (Intel Xeon).", "r²SCAN single point, 4 runs (16 atoms): from 16 s (108 k-points, light settings) to 31 s (108 k-points, spin-polarised, light settings) on 4 vCPUs (Intel Xeon), summing to 95 s.", "r²SCAN single point (16 atoms, 768 k-points): 46 s on 16 vCPUs (Intel Xeon).", "r²SCAN relaxation (16 atoms, 150 k-points, 5 steps): 29 s on 16 vCPUs (Intel Xeon).", "r²SCAN single point with band energies (16 atoms, 150 k-points, bands at 97 k-points): 10 s on 16 vCPUs (AMD EPYC).", "r²SCAN single point with density of states (16 atoms, 64 k-points, 512-point k-mesh for the density of states): 17 s on 16 vCPUs (Intel Xeon).", "r²SCAN+SOC single point with density of states (16 atoms, 64 k-points, 512-point k-mesh for the density of states): 23 s on 16 vCPUs (AMD EPYC).", "Together these used 40 vCPU-minutes."]}}